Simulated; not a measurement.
{"formula": "Ba5Ir2O10", "space_group": "C222_1", "property": "electronic permittivity and Born charges", "method": {"name": "HSE06 perturbation theory, with the ions held, on the structure from r²SCAN, in its magnetic order and averaged over that order's domains", "program": "dft", "known_error": "In our tests of HSE06 on 15 magnetic insulators, beside four in which it gave no value or didn't finish, the electronic permittivity was typically 6% from the measured one, and no crystal's mean error was much over 10%, except in two compounds of Eu, whose values were 20 and 51% too high, but no tested crystal had a moment on a 4d or 5d metal."}, "notes": ["The indices and the reflectance, at normal incidence, hold well below the gap and above the vibrations, and the polarisability is by Clausius and Mossotti's relation. A single permittivity is a mean over directions, and the single index and the reflectance follow from the mean electronic permittivity. The principal indices are listed lowest first, and the birefringence is their spread.", "Tensors have x along a and y in the plane of a and b, and a Born tensor is that of the atom at its site's listed position, with a row for each direction of the field. An element's sites are numbered in the structure's order.", "The structure's stability wasn't tested in HSE06.", "The values leave out spin–orbit coupling.", "The remaining notes are on the crystal's structure and ground state.", "The magnetic orders were compared without spin–orbit coupling, which is strong on Ir, and can change which is lowest.", "r²SCAN can choose the wrong magnetic order, or give one to a crystal that really has none."], "caution": "Some of these results are doubtful; see the notes after them.", "values": {"electronic_permittivity": 5.07, "refractive_index": 2.25, "principal_refractive_indices": [2.126, 2.142, 2.469], "birefringence": 0.343, "reflectance_below_the_gap": 0.148, "electronic_polarisability_Å3_per_formula_unit": 38.1, "electronic_permittivity_tensor": [[4.59, 0, 0], [0, 4.52, 0], [0, 0, 6.1]], "born_charges_e": [{"site": "Ba1", "mean": 2.51, "tensor": [[3.13, 0, -0.02], [0, 3.19, 0], [-0.05, 0, 1.21]]}, {"site": "Ba2", "mean": 2.75, "tensor": [[2.81, 0.01, 0.4], [0, 2.65, -0.03], [0.37, 0.01, 2.77]]}, {"site": "Ba3", "mean": 3.54, "tensor": [[2.65, -0.37, 0.26], [-0.33, 2.76, 0.05], [0.01, 0.14, 5.23]]}, {"site": "Ir", "mean": 4.1, "tensor": [[3.85, -0.47, 0.23], [-0.49, 3.96, -0.68], [0.45, -0.2, 4.5]]}, {"site": "O1", "mean": -2.98, "tensor": [[-2.44, 0, 0], [0, -2.23, 0.04], [0, -0.14, -4.28]]}, {"site": "O2", "mean": -1.9, "tensor": [[-1.12, 0, 0.34], [0, -2.37, 0], [-0.24, 0, -2.19]]}, {"site": "O3", "mean": -2.34, "tensor": [[-1.47, 0.5, 0.14], [0.32, -3.34, -1.19], [-0.22, -0.86, -2.2]]}, {"site": "O4", "mean": -2.72, "tensor": [[-2.81, -0.9, -1.27], [-1.09, -2.05, -0.94], [-1.46, -0.87, -3.29]]}, {"site": "O5", "mean": -1.65, "tensor": [[-2.19, 0.57, 0.1], [0.28, -1.52, -0.22], [-0.04, 0.15, -1.23]]}, {"site": "O6", "mean": -2.51, "tensor": [[-2.63, -0.62, 0.94], [-0.62, -1.76, 0.63], [1.41, 1.1, -3.15]]}]}, "structure": {"cell": {"a": 6.002, "b": 10.365, "c": 17.827}, "sites": [["Ba", "4b", 0, 0.1655, 0.25], ["Ba", "8c", 0.0071, 0.4991, 0.3674], ["Ba", "8c", 0.0231, 0.1629, 0.0155], ["Ir", "8c", 0.0072, 0.1673, 0.6782], ["O", "4a", 0.3689, 0, 0], ["O", "4b", 0, 0.6789, 0.25], ["O", "8c", 0.0203, 0.0118, 0.6192], ["O", "8c", 0.2165, 0.2431, 0.8838], ["O", "8c", 0.2345, 0.0959, 0.7508], ["O", "8c", 0.2416, 0.2392, 0.616]], "relaxed_in": "r²SCAN", "starting_structure": "a guess, made by putting other elements into another crystal's structure, and relaxing or resizing it with learned potentials"}, "ground_state": {"method": "r²SCAN", "program": "dft", "energy_above_hull_meV_per_atom": 0, "magnetic_order": "antiferromagnetic"}, "notes_on_the_results": {"notes": ["Where the gap without exact exchange is narrow or closed, as it is here, HSE06's electronic permittivity can be far off.", "The remaining notes are on the crystal's structure and ground state.", "The crystal's relaxation began in space group Cmc2_1 with 34 atoms in the primitive cell, and didn't keep that symmetry.", "The ground state's band edges weren't searched for again with spin–orbit coupling, so its gap with that may be too wide.", "Without a U, the gap in r²SCAN of a compound with moments on an open d shell can be several times too narrow.", "By the formula's charges, its Ir has four 5d electrons, and in an octahedron spin–orbit coupling usually leaves such an ion with no moment (J = 0). So the real crystal may well have no moments on Ir, and no order of them. In our tests K₂OsBr₆ and Ba₂YIrO₆ kept their moments even with the coupling, though both are really non-magnetic (Warzanowski et al., doi:10.1103/PhysRevB.108.125120, 2023; and Hammerath et al., arXiv:1707.06027, 2017)."]}, "run_times": {"this_property": ["HSE06 single point (68 atoms, 8 k-points, spin-polarised): 5.6 min on 16 vCPUs (AMD EPYC).", "HSE06 DFPT permittivity and Born charges with their ground state (68 atoms, 8 k-points, further k-points of its own for the field's response, spin-polarised): 56 min on 32 vCPUs (AMD EPYC).", "Together these used 31 vCPU-hours."]}}